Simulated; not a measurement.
{"formula": "Mg3Ni", "space_group": "Pnma", "property": "relaxed structure and formation energy", "method": {"name": "r²SCAN", "program": "dft", "known_error": "On alloys and other crystals with few anions or none in our tests, it missed measured formation enthalpies by 0.05 eV per atom and volumes by 1.5% on average. Its competing phases and elements may have used any of our builds. Put on one zero, their energies agreed within 0.13 meV per atom in nine of ten, but about one magnetic run in fifty ended in another state."}, "notes": ["A learned potential took the relaxation's first steps, and DFT finished it. No distortion of lower symmetry was looked for, except any that an order of spins or orbitals brings, so the crystal may be unstable against one.", "The hull is built from a list of measured and predicted phases of these elements, in the same method. Most of those were relaxed by a learned potential and then loosely by DFT, which in a few left the potential's cell as it was.", "In our tests the cohesive energies of 22 transition metals missed by 0.4 eV per atom on average, and a compound carries its elements' errors in proportion.", "The states at the Fermi level are averaged over about 0.1 eV.", "A label such as Mg1 counts that element's sites, in the structure's order.", "The formation energy is relative to hcp Mg and ferromagnetic fcc Ni."], "values": {"formation_energy_eV_per_atom": -0.054, "energy_above_hull_meV_per_atom": 38, "cohesive_energy_eV_per_atom": 2.5, "band_gap_eV": 0.0, "states_at_fermi_level_per_eV_per_atom": 0.47, "unenhanced_sommerfeld_coefficient_mJ_per_K2_per_mol_of_atoms": 1.1, "density_g_per_cm3": 2.97, "volume_Å3_per_atom": 18.42, "magnetic_order": "none", "dimensions_of_bonding": 3, "is_polar": false, "nearest_neighbours_Å": {"Mg–Ni": 2.59}, "neighbours": {"Mg1": "3 Ni (1 at 2.61, 1 at 2.72 and 1 at 3.00 Å) and 10 Mg at 3.14 to 3.27 Å", "Mg2": "3 Ni (2 at 2.59 and 1 at 2.72 Å) and 9 Mg at 2.90 to 3.27 Å", "Ni": "9 Mg at 2.59 to 3.00 Å"}, "shortest_distances_of_other_pairs_Å": {"Ni–Ni": 3.91}, "lowest_mixture_of_other_formulas": [{"formula": "Mg2Ni", "space_group": "P6_222", "share_of_atoms": 0.75, "formation_energy_eV_per_atom": -0.123, "structure_is_from": "the Materials Project"}, {"formula": "Mg", "share_of_atoms": 0.25}], "energy_above_that_mixture_meV_per_atom": 38}, "structure": {"cell": {"a": 6.991, "b": 7.994, "c": 5.274}, "sites": [["Mg", "4c", 0.0326, 0.25, 0.1127], ["Mg", "8d", 0.1715, 0.0575, 0.6284], ["Ni", "4c", 0.3747, 0.25, 0.9158]], "relaxed_in": "r²SCAN", "before_relaxation": {"source": "a calculated one from the Alexandria database", "space_group": "Pnma", "cell": {"a": 7.073, "b": 7.975, "c": 5.334}, "sites": [["Mg", "4c", 0.0314, 0.25, 0.1109], ["Mg", "8d", 0.1717, 0.0569, 0.6292], ["Ni", "4c", 0.3741, 0.25, 0.919]]}}, "notes_on_the_results": {"notes": ["Another structure of this formula, one from Alexandria in space group P4_2/mnm, lies 1 meV per atom below the crystal, which counts as a tie, and its volume is about 6% larger.", "No lower state came from starting with parallel or opposed spins."]}, "run_times": {"relaxation_and_ground_state": ["The learned potential PET-OMat, first guess at the structure, which DFT may not use (16 atoms): 9 s on 4 vCPUs (AMD EPYC).", "r²SCAN single point, 3 runs (16 atoms): from 18 s (120 k-points, light settings) to 31 s (36 k-points, spin-polarised) on 4 vCPUs (Intel Xeon), summing to 71 s.", "r²SCAN single point, 9 runs: from 6 s (16 atoms, 300 k-points) to 39 s (32 atoms, 64 k-points, spin-polarised, light settings) on 16 vCPUs, summing to 2.8 min.", "r²SCAN relaxation, 2 runs (16 atoms, 5 steps): 10 s (300 k-points) and 22 s (144 k-points) on 16 vCPUs.", "r²SCAN single point with band energies (16 atoms, 160 k-points, bands at 170 k-points): 19 s on 16 vCPUs (Intel Xeon).", "Together these used 64 vCPU-minutes."]}}